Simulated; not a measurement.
{"series": "X–H → bare X + H on a nearby anion (X is the site's own atom), at the dangling bond that H166 leaves in a stack of Al₂O₃ on Al₀.₂₅Ga₀.₇₅N(0001), and in stacks of the same bonding, by the channel's share of Al", "what_changes": "the channel's share of Al", "about": "These values are gathered from the members' own records, and the series may have further members that aren't given here. A pair of members is compared in the methods that have both. The methods disagree on it if two put it in opposite orders, each by more than any stated margin, and it's otherwise too close to tell if one is within that margin. Signs are counted likewise. A percentage is null where the mean size is within the margin. Agreement between methods doesn't show that they're right.", "quantities": [{"quantity": "the barrier from the start, in eV", "methods_and_checks": [{"for": ["0%: a dangling bond on N, backed by three Ga, with GaN"], "about": "Plane-wave PAW DFT, with waves that fade out about a cutoff of 510 eV and end at 561, the one k-point (¼, ¼, ¼) and 0.01 eV of Gaussian smearing. A learned potential proposed each route, and r²SCAN and HSE06 each relaxed its ends and its elastic band, unless a member's note says otherwise. The other hybrids are single points on HSE06's path, and the other functionals on r²SCAN's. Each member has its own lowest route, so the partner atoms can differ, as well as what the series changes. A route has a start and an end. Each is this route's own local minimum, with the reactants or the products side by side, and their lowest form can lie well under it. Against 10 measured activation energies of H₂'s reaction with dangling bonds and of the H's loss, with zero-point terms, HSE06 was 0.35 eV off on average (16% of their size). That missed our marks, but beat predicting no change between like cases. The others' mean misses were: HISS 0.36 eV (17%), r²SCAN 0.39 eV (18%). At the Si and Ge of a channel, its barriers counted from H₂ in the gas were on average 0.33 eV too low (21%), and its energies to free an H atom 0.48 eV too high (18%). Some of the measured barriers count from H₂ dissolved in the oxide, which could move that first error by 0.1 eV (6%) either way. Those are all in Si, SiGe, SiC or SiO₂, and no other material's, passivant's or step's energy was checked. On Al₂O₃ on GaN(0001): The disorder of so small a cell leaves a built-in field of about 0.9 V/nm in the film, in HSE06, which shifts its levels with depth. The Al₂O₃ has partly ordered, following the crystal, with its O in five planes, so it is no true glass, though its band edges are taken as the glass's."}, {"for": ["25%: a dangling bond on N, backed by three Ga, with Al₀.₂₅Ga₀.₇₅N"], "about": "Plane-wave PAW DFT, with waves that fade out about a cutoff of 510 eV and end at 561, the one k-point (¼, ¼, ¼) and 0.01 eV of Gaussian smearing. A learned potential proposed each route, and r²SCAN and HSE06 each relaxed its ends and its elastic band, unless a member's note says otherwise. The other hybrids are single points on HSE06's path, and the other functionals on r²SCAN's. Each member has its own lowest route, so the partner atoms can differ, as well as what the series changes. A route has a start and an end. Each is this route's own local minimum, with the reactants or the products side by side, and their lowest form can lie well under it. Against 10 measured activation energies of H₂'s reaction with dangling bonds and of the H's loss, with zero-point terms, HSE06 was 0.35 eV off on average (16% of their size). That missed our marks, but beat predicting no change between like cases. The others' mean misses were: HISS 0.36 eV (17%), r²SCAN 0.39 eV (18%). At the Si and Ge of a channel, its barriers counted from H₂ in the gas were on average 0.33 eV too low (21%), and its energies to free an H atom 0.48 eV too high (18%). Some of the measured barriers count from H₂ dissolved in the oxide, which could move that first error by 0.1 eV (6%) either way. Those are all in Si, SiGe, SiC or SiO₂, and no other material's, passivant's or step's energy was checked. On Al₂O₃ on Al₀.₂₅Ga₀.₇₅N(0001): The disorder of so small a cell leaves a built-in field of about 0.6 V/nm in the film, in HSE06, which shifts its levels with depth. The Al₂O₃ has partly ordered, following the crystal, with its O in five planes, so it is no true glass, though its band edges are taken as the glass's."}], "members": [{"member": "0%: a dangling bond on N, backed by three Ga, with GaN", "note": "The two paths differ in whether Al173–O243 changes, so some of the functionals' spread may come from that.", "HSE06": 1.6, "HISS": 1.65, "r²SCAN": 1.6, "RPBE": 1.62}, {"member": "25%: a dangling bond on N, backed by three Ga, with Al₀.₂₅Ga₀.₇₅N", "HSE06": 1.76, "HISS": 1.8, "r²SCAN": 1.75, "RPBE": 1.76}], "agreement": {"margin": 0.05, "all methods": {"on_each_member's_sign": {"agree": 2, "disagree": 0}, "on_each_pair's_order": {"agree": 1, "disagree": 0}}, "HISS against HSE06": {"on_each_member's_sign": {"agree": 2, "disagree": 0}, "on_each_pair's_order": {"agree": 1, "disagree": 0}, "mean_difference": 0.045, "mean_absolute_difference_as_percent_of_the_mean_size": 2.7, "mean_absolute_difference_in_changes_between_members_as_percent_of_their_mean_size": 6.2}, "r²SCAN against HSE06": {"on_each_member's_sign": {"agree": 2, "disagree": 0}, "on_each_pair's_order": {"agree": 1, "disagree": 0}, "mean_difference": -0.005, "mean_absolute_difference_as_percent_of_the_mean_size": 0.3, "mean_absolute_difference_in_changes_between_members_as_percent_of_their_mean_size": 6.3}, "RPBE against HSE06": {"on_each_member's_sign": {"agree": 2, "disagree": 0}, "on_each_pair's_order": {"agree": 1, "disagree": 0}, "mean_difference": 0.01, "mean_absolute_difference_as_percent_of_the_mean_size": 0.6, "mean_absolute_difference_in_changes_between_members_as_percent_of_their_mean_size": 12.5}}}, {"quantity": "the reverse barrier, in eV", "methods_and_checks": [{"for": ["0%: a dangling bond on N, backed by three Ga, with GaN"], "about": "Plane-wave PAW DFT, with waves that fade out about a cutoff of 510 eV and end at 561, the one k-point (¼, ¼, ¼) and 0.01 eV of Gaussian smearing. A learned potential proposed each route, and r²SCAN and HSE06 each relaxed its ends and its elastic band, unless a member's note says otherwise. The other hybrids are single points on HSE06's path, and the other functionals on r²SCAN's. Each member has its own lowest route, so the partner atoms can differ, as well as what the series changes. A route has a start and an end. Each is this route's own local minimum, with the reactants or the products side by side, and their lowest form can lie well under it. Against 10 measured activation energies of H₂'s reaction with dangling bonds and of the H's loss, with zero-point terms, HSE06 was 0.35 eV off on average (16% of their size). That missed our marks, but beat predicting no change between like cases. The others' mean misses were: HISS 0.36 eV (17%), r²SCAN 0.39 eV (18%). At the Si and Ge of a channel, its barriers counted from H₂ in the gas were on average 0.33 eV too low (21%), and its energies to free an H atom 0.48 eV too high (18%). Some of the measured barriers count from H₂ dissolved in the oxide, which could move that first error by 0.1 eV (6%) either way. Those are all in Si, SiGe, SiC or SiO₂, and no other material's, passivant's or step's energy was checked. On Al₂O₃ on GaN(0001): The disorder of so small a cell leaves a built-in field of about 0.9 V/nm in the film, in HSE06, which shifts its levels with depth. The Al₂O₃ has partly ordered, following the crystal, with its O in five planes, so it is no true glass, though its band edges are taken as the glass's."}, {"for": ["25%: a dangling bond on N, backed by three Ga, with Al₀.₂₅Ga₀.₇₅N"], "about": "Plane-wave PAW DFT, with waves that fade out about a cutoff of 510 eV and end at 561, the one k-point (¼, ¼, ¼) and 0.01 eV of Gaussian smearing. A learned potential proposed each route, and r²SCAN and HSE06 each relaxed its ends and its elastic band, unless a member's note says otherwise. The other hybrids are single points on HSE06's path, and the other functionals on r²SCAN's. Each member has its own lowest route, so the partner atoms can differ, as well as what the series changes. A route has a start and an end. Each is this route's own local minimum, with the reactants or the products side by side, and their lowest form can lie well under it. Against 10 measured activation energies of H₂'s reaction with dangling bonds and of the H's loss, with zero-point terms, HSE06 was 0.35 eV off on average (16% of their size). That missed our marks, but beat predicting no change between like cases. The others' mean misses were: HISS 0.36 eV (17%), r²SCAN 0.39 eV (18%). At the Si and Ge of a channel, its barriers counted from H₂ in the gas were on average 0.33 eV too low (21%), and its energies to free an H atom 0.48 eV too high (18%). Some of the measured barriers count from H₂ dissolved in the oxide, which could move that first error by 0.1 eV (6%) either way. Those are all in Si, SiGe, SiC or SiO₂, and no other material's, passivant's or step's energy was checked. On Al₂O₃ on Al₀.₂₅Ga₀.₇₅N(0001): The disorder of so small a cell leaves a built-in field of about 0.6 V/nm in the film, in HSE06, which shifts its levels with depth. The Al₂O₃ has partly ordered, following the crystal, with its O in five planes, so it is no true glass, though its band edges are taken as the glass's."}], "members": [{"member": "0%: a dangling bond on N, backed by three Ga, with GaN", "note": "The two paths differ in whether Al173–O243 changes, so some of the functionals' spread may come from that.", "HSE06": 0.09, "HISS": 0.12, "r²SCAN": 0.08, "RPBE": 0.06}, {"member": "25%: a dangling bond on N, backed by three Ga, with Al₀.₂₅Ga₀.₇₅N", "HSE06": 0.11, "HISS": 0.16, "r²SCAN": 0.08, "RPBE": 0.02}], "agreement": {"margin": 0.05, "all methods": {"on_each_member's_sign": {"agree": 1, "disagree": 0, "too_close_to_tell": 1}, "on_each_pair's_order": {"agree": 0, "disagree": 0, "too_close_to_tell": 1}}, "HISS against HSE06": {"on_each_member's_sign": {"agree": 2, "disagree": 0}, "on_each_pair's_order": {"agree": 0, "disagree": 0, "too_close_to_tell": 1}, "mean_difference": 0.04, "mean_absolute_difference_as_percent_of_the_mean_size": 40.0, "mean_absolute_difference_in_changes_between_members_as_percent_of_their_mean_size": null}, "r²SCAN against HSE06": {"on_each_member's_sign": {"agree": 2, "disagree": 0}, "on_each_pair's_order": {"agree": 0, "disagree": 0, "too_close_to_tell": 1}, "mean_difference": -0.02, "mean_absolute_difference_as_percent_of_the_mean_size": 20.0, "mean_absolute_difference_in_changes_between_members_as_percent_of_their_mean_size": null}, "RPBE against HSE06": {"on_each_member's_sign": {"agree": 1, "disagree": 0, "too_close_to_tell": 1}, "on_each_pair's_order": {"agree": 0, "disagree": 0, "too_close_to_tell": 1}, "mean_difference": -0.06, "mean_absolute_difference_as_percent_of_the_mean_size": 60.0, "mean_absolute_difference_in_changes_between_members_as_percent_of_their_mean_size": null}}}, {"quantity": "the reaction energy, in eV", "methods_and_checks": [{"for": ["0%: a dangling bond on N, backed by three Ga, with GaN"], "about": "Plane-wave PAW DFT, with waves that fade out about a cutoff of 510 eV and end at 561, the one k-point (¼, ¼, ¼) and 0.01 eV of Gaussian smearing. A learned potential proposed each route, and r²SCAN and HSE06 each relaxed its ends and its elastic band, unless a member's note says otherwise. The other hybrids are single points on HSE06's path, and the other functionals on r²SCAN's. Each member has its own lowest route, so the partner atoms can differ, as well as what the series changes. A route has a start and an end. Each is this route's own local minimum, with the reactants or the products side by side, and their lowest form can lie well under it. Against 10 measured activation energies of H₂'s reaction with dangling bonds and of the H's loss, with zero-point terms, HSE06 was 0.35 eV off on average (16% of their size). That missed our marks, but beat predicting no change between like cases. The others' mean misses were: HISS 0.36 eV (17%), r²SCAN 0.39 eV (18%). At the Si and Ge of a channel, its barriers counted from H₂ in the gas were on average 0.33 eV too low (21%), and its energies to free an H atom 0.48 eV too high (18%). Some of the measured barriers count from H₂ dissolved in the oxide, which could move that first error by 0.1 eV (6%) either way. Those are all in Si, SiGe, SiC or SiO₂, and no other material's, passivant's or step's energy was checked. On Al₂O₃ on GaN(0001): The disorder of so small a cell leaves a built-in field of about 0.9 V/nm in the film, in HSE06, which shifts its levels with depth. The Al₂O₃ has partly ordered, following the crystal, with its O in five planes, so it is no true glass, though its band edges are taken as the glass's."}, {"for": ["25%: a dangling bond on N, backed by three Ga, with Al₀.₂₅Ga₀.₇₅N"], "about": "Plane-wave PAW DFT, with waves that fade out about a cutoff of 510 eV and end at 561, the one k-point (¼, ¼, ¼) and 0.01 eV of Gaussian smearing. A learned potential proposed each route, and r²SCAN and HSE06 each relaxed its ends and its elastic band, unless a member's note says otherwise. The other hybrids are single points on HSE06's path, and the other functionals on r²SCAN's. Each member has its own lowest route, so the partner atoms can differ, as well as what the series changes. A route has a start and an end. Each is this route's own local minimum, with the reactants or the products side by side, and their lowest form can lie well under it. Against 10 measured activation energies of H₂'s reaction with dangling bonds and of the H's loss, with zero-point terms, HSE06 was 0.35 eV off on average (16% of their size). That missed our marks, but beat predicting no change between like cases. The others' mean misses were: HISS 0.36 eV (17%), r²SCAN 0.39 eV (18%). At the Si and Ge of a channel, its barriers counted from H₂ in the gas were on average 0.33 eV too low (21%), and its energies to free an H atom 0.48 eV too high (18%). Some of the measured barriers count from H₂ dissolved in the oxide, which could move that first error by 0.1 eV (6%) either way. Those are all in Si, SiGe, SiC or SiO₂, and no other material's, passivant's or step's energy was checked. On Al₂O₃ on Al₀.₂₅Ga₀.₇₅N(0001): The disorder of so small a cell leaves a built-in field of about 0.6 V/nm in the film, in HSE06, which shifts its levels with depth. The Al₂O₃ has partly ordered, following the crystal, with its O in five planes, so it is no true glass, though its band edges are taken as the glass's."}], "members": [{"member": "0%: a dangling bond on N, backed by three Ga, with GaN", "note": "The two paths differ in whether Al173–O243 changes, so some of the functionals' spread may come from that.", "HSE06": 1.51, "HISS": 1.53, "r²SCAN": 1.53, "RPBE": 1.57}, {"member": "25%: a dangling bond on N, backed by three Ga, with Al₀.₂₅Ga₀.₇₅N", "HSE06": 1.65, "HISS": 1.64, "r²SCAN": 1.67, "RPBE": 1.74}], "agreement": {"margin": 0.05, "all methods": {"on_each_member's_sign": {"agree": 2, "disagree": 0}, "on_each_pair's_order": {"agree": 1, "disagree": 0}}, "HISS against HSE06": {"on_each_member's_sign": {"agree": 2, "disagree": 0}, "on_each_pair's_order": {"agree": 1, "disagree": 0}, "mean_difference": 0.005, "mean_absolute_difference_as_percent_of_the_mean_size": 0.9, "mean_absolute_difference_in_changes_between_members_as_percent_of_their_mean_size": 21.4}, "r²SCAN against HSE06": {"on_each_member's_sign": {"agree": 2, "disagree": 0}, "on_each_pair's_order": {"agree": 1, "disagree": 0}, "mean_difference": 0.02, "mean_absolute_difference_as_percent_of_the_mean_size": 1.3, "mean_absolute_difference_in_changes_between_members_as_percent_of_their_mean_size": 0.0}, "RPBE against HSE06": {"on_each_member's_sign": {"agree": 2, "disagree": 0}, "on_each_pair's_order": {"agree": 1, "disagree": 0}, "mean_difference": 0.075, "mean_absolute_difference_as_percent_of_the_mean_size": 4.7, "mean_absolute_difference_in_changes_between_members_as_percent_of_their_mean_size": 21.4}}}, {"quantity": "the top's height over the separated reactants, with the site neutral, any molecule in the gas and any carrier at the band edge of the material that each member names, in eV", "methods_and_checks": [{"for": ["0%: a dangling bond on N, backed by three Ga, with GaN"], "about": "Plane-wave PAW DFT, with waves that fade out about a cutoff of 510 eV and end at 561, the one k-point (¼, ¼, ¼) and 0.01 eV of Gaussian smearing. A learned potential proposed each route, and r²SCAN and HSE06 each relaxed its ends and its elastic band, unless a member's note says otherwise. The other hybrids are single points on HSE06's path, and the other functionals on r²SCAN's. Each member has its own lowest route, so the partner atoms can differ, as well as what the series changes. A route has a start and an end. Each is this route's own local minimum, with the reactants or the products side by side, and their lowest form can lie well under it. Against 10 measured activation energies of H₂'s reaction with dangling bonds and of the H's loss, with zero-point terms, HSE06 was 0.35 eV off on average (16% of their size). That missed our marks, but beat predicting no change between like cases. The others' mean misses were: HISS 0.36 eV (17%), r²SCAN 0.39 eV (18%). At the Si and Ge of a channel, its barriers counted from H₂ in the gas were on average 0.33 eV too low (21%), and its energies to free an H atom 0.48 eV too high (18%). Some of the measured barriers count from H₂ dissolved in the oxide, which could move that first error by 0.1 eV (6%) either way. Those are all in Si, SiGe, SiC or SiO₂, and no other material's, passivant's or step's energy was checked. On Al₂O₃ on GaN(0001): The disorder of so small a cell leaves a built-in field of about 0.9 V/nm in the film, in HSE06, which shifts its levels with depth. The Al₂O₃ has partly ordered, following the crystal, with its O in five planes, so it is no true glass, though its band edges are taken as the glass's."}, {"for": ["25%: a dangling bond on N, backed by three Ga, with Al₀.₂₅Ga₀.₇₅N"], "about": "Plane-wave PAW DFT, with waves that fade out about a cutoff of 510 eV and end at 561, the one k-point (¼, ¼, ¼) and 0.01 eV of Gaussian smearing. A learned potential proposed each route, and r²SCAN and HSE06 each relaxed its ends and its elastic band, unless a member's note says otherwise. The other hybrids are single points on HSE06's path, and the other functionals on r²SCAN's. Each member has its own lowest route, so the partner atoms can differ, as well as what the series changes. A route has a start and an end. Each is this route's own local minimum, with the reactants or the products side by side, and their lowest form can lie well under it. Against 10 measured activation energies of H₂'s reaction with dangling bonds and of the H's loss, with zero-point terms, HSE06 was 0.35 eV off on average (16% of their size). That missed our marks, but beat predicting no change between like cases. The others' mean misses were: HISS 0.36 eV (17%), r²SCAN 0.39 eV (18%). At the Si and Ge of a channel, its barriers counted from H₂ in the gas were on average 0.33 eV too low (21%), and its energies to free an H atom 0.48 eV too high (18%). Some of the measured barriers count from H₂ dissolved in the oxide, which could move that first error by 0.1 eV (6%) either way. Those are all in Si, SiGe, SiC or SiO₂, and no other material's, passivant's or step's energy was checked. On Al₂O₃ on Al₀.₂₅Ga₀.₇₅N(0001): The disorder of so small a cell leaves a built-in field of about 0.6 V/nm in the film, in HSE06, which shifts its levels with depth. The Al₂O₃ has partly ordered, following the crystal, with its O in five planes, so it is no true glass, though its band edges are taken as the glass's."}], "members": [{"member": "0%: a dangling bond on N, backed by three Ga, with GaN", "note": "The two paths differ in whether Al173–O243 changes, so some of the functionals' spread may come from that.", "HSE06": 1.6, "HISS": 1.65, "r²SCAN": 1.6, "RPBE": 1.62}, {"member": "25%: a dangling bond on N, backed by three Ga, with Al₀.₂₅Ga₀.₇₅N", "HSE06": 1.76, "HISS": 1.8, "r²SCAN": 1.75, "RPBE": 1.76}], "agreement": {"margin": 0.05, "all methods": {"on_each_member's_sign": {"agree": 2, "disagree": 0}, "on_each_pair's_order": {"agree": 1, "disagree": 0}}, "HISS against HSE06": {"on_each_member's_sign": {"agree": 2, "disagree": 0}, "on_each_pair's_order": {"agree": 1, "disagree": 0}, "mean_difference": 0.045, "mean_absolute_difference_as_percent_of_the_mean_size": 2.7, "mean_absolute_difference_in_changes_between_members_as_percent_of_their_mean_size": 6.2}, "r²SCAN against HSE06": {"on_each_member's_sign": {"agree": 2, "disagree": 0}, "on_each_pair's_order": {"agree": 1, "disagree": 0}, "mean_difference": -0.005, "mean_absolute_difference_as_percent_of_the_mean_size": 0.3, "mean_absolute_difference_in_changes_between_members_as_percent_of_their_mean_size": 6.3}, "RPBE against HSE06": {"on_each_member's_sign": {"agree": 2, "disagree": 0}, "on_each_pair's_order": {"agree": 1, "disagree": 0}, "mean_difference": 0.01, "mean_absolute_difference_as_percent_of_the_mean_size": 0.6, "mean_absolute_difference_in_changes_between_members_as_percent_of_their_mean_size": 12.5}}}]}